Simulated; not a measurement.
{"formula": "Ba(C2H2O4)(C2O4)·2H2O", "space_group": "C2/c", "property": "spin–orbit splittings at the band edges", "method": {"name": "r²SCAN with spin–orbit coupling", "program": "dft", "known_error": "In our tests on 11 semiconductors with no atom heavier than tellurium, r²SCAN's split-off energies were typically 5% under the measured ones (in Carrier and Wei, arXiv:cond-mat/0403409), while its gaps are usually too narrow, and its spin splittings have had only one test against measurement (Sakano et al., arXiv:1205.3005)."}, "notes": ["The bands, and so the gap, were made self-consistent with spin–orbit coupling, with no atom moved.", "The crystal has an inversion, which with time reversal keeps every level twofold, so no band's spins are split.", "Coordinates of k are in the reciprocal axes of the conventional cell.", "The remaining notes are on the crystal's structure and ground state.", "The gap in r²SCAN+rVV10 is typically 20 to 30% too narrow, by our tests."], "structure": {"cell": {"a": 14.295, "b": 5.323, "c": 12.261, "beta": 116.15}, "sites": [["Ba", "4e", 0, 0.1613, 0.25], ["H", "8f", 0.1076, 0.0841, 0.0452], ["H", "8f", 0.1901, 0.2655, 0.8137], ["H", "8f", 0.2324, 0.0814, 0.7489], ["C", "8f", 0.0239, 0.3875, 0.9818], ["C", "8f", 0.2341, 0.1619, 0.5391], ["O", "8f", 0.0111, 0.3575, 0.8776], ["O", "8f", 0.0772, 0.2418, 0.0737], ["O", "8f", 0.1372, 0.1195, 0.4971], ["O", "8f", 0.1881, 0.0896, 0.7901], ["O", "8f", 0.197, 0.4233, 0.3646]], "relaxed_in": "r²SCAN+rVV10", "starting_structure": "a calculated one from the Materials Project"}, "values": {"r²SCAN_gap_without_the_coupling_eV": 3.76, "r²SCAN_gap_with_the_coupling_eV": 3.76, "valence_top_at": "Γ", "conduction_bottom_at": "zone-boundary point k = (0.5, 0.5, −0.5)", "valence_spin_splitting_meV": 0, "valence_spin_splitting_coefficient_α_eV_Å": 0, "conduction_spin_splitting_meV": 0, "conduction_spin_splitting_coefficient_α_eV_Å": 0}, "ground_state": {"method": "r²SCAN+rVV10", "program": "dft", "energy_above_hull_meV_per_atom": 49, "magnetic_order": "none"}, "notes_on_the_results": {"notes": ["Without the coupling, neither edge is a threefold level that lies clear of the other bands, so no split-off energy is given."]}, "run_times": {"this_property": ["r²SCAN single point, 2 runs (42 atoms): 7 s (30 k-points) and 17 s (108 k-points) on 16 vCPUs (AMD EPYC).", "r²SCAN single point with band energies, 2 runs (42 atoms, 30 k-points): 10 s (bands at 12 k-points) and 20 s (bands at 64 k-points) on 16 vCPUs (AMD EPYC).", "r²SCAN+SOC single point with band energies (42 atoms, 30 k-points, with a search for the band edges over many further k-points): 24 s on 16 vCPUs (AMD EPYC).", "Together these used 21 vCPU-minutes."]}}